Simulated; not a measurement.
{"formula": "CaZnOS", "space_group": "P6_3mc", "property": "point defect", "of": {"defect": "O vacancy"}, "method": {"name": "DD-RSH-CAM supercell at one k-point, with the atoms held where r²SCAN left them after a search in PBEsol, and corrected for its size", "program": "VASP 6.6.1, with our DFT code for the band gap and the permittivities, and pydefect 0.10.1 for the correction", "known_error": "Seven anion vacancies' levels were 0.2 eV from measured ones on average."}, "notes": ["Charges from +2 to 0 were calculated, in a supercell of 56 atoms whose images lie 9.9 Å apart. There, at one mean-value k-point, away from Γ, VASP relaxed six defect structures with PBEsol, and then, with r²SCAN, the best at each charge that the defect held. A relaxation stops, often at its first step in the second functional, once it is predicted to gain under 4 meV more in the first or 8 meV in the second, and that gain is counted. One that runs out of steps may have up to 50 meV left. The size correction (after Kumagai and Oba) uses a static permittivity of 10.3.", "In our tests on nine oxides of Zn, Cd or main-group metals, DD-RSH-CAM's gap was always wider than the measured one, by 0.7 eV on average. So this gap may be too wide, and levels may lie nearer one edge or both than is given.", "The remaining notes are on the crystal's structure and ground state.", "The gap in r²SCAN is typically 20 to 30% too narrow, by our tests."], "caution": "Some of these results are doubtful; see the notes after them.", "structure": {"cell": {"a": 3.75, "c": 11.333}, "sites": [["Ca", "2b", "1/3", "2/3", 0], ["Zn", "2a", 0, 0, 0.229], ["O", "2a", 0, 0, 0.0616], ["S", "2b", "1/3", "2/3", 0.3107]], "relaxed_in": "r²SCAN", "starting_structure": "a calculated one from the Materials Project"}, "values": {"host_band_gap_eV": 4.97, "stable_charges": [2, 1, 0], "further_charges_may_be_stable": true, "transition_levels": [{"charges": "+2/+1", "above_valence_band_eV": 2.11, "below_conduction_band_eV": 2.86}, {"charges": "+1/0", "above_valence_band_eV": 2.56, "below_conduction_band_eV": 2.41}]}, "ground_state": {"method": "r²SCAN", "program": "our DFT code", "energy_above_hull_meV_per_atom": 5, "magnetic_order": "none"}, "notes_on_the_results": {"notes": ["VASP then ran DD-RSH-CAM on three of the defect's structures and on the perfect cell, with the atoms held. Those are the states that were stable in r²SCAN or might become so, and the hybrid hasn't tested any other charge. The valence-band top is the perfect cell's highest level, moved by r²SCAN's step from its k-point to the true top, and the gap of 5.0 eV is DD-RSH-CAM's by our DFT code. DD-RSH-CAM's share of exact exchange falls from 100% at short range to 22% at long range, which is the inverse of the crystal's electronic permittivity, and is half way between at 0.4 Å.", "As the Fermi level rises through the gap, the defect's charge goes from +2 to +1, then 0. (+2/+1) lies 2.11 eV above the valence-band top and 2.86 eV below the conduction-band bottom. (+1/0) lies 2.56 eV above the valence-band top and 2.41 eV below the conduction-band bottom. No negative state was found to be stable in the gap.", "Counting from the valence-band top, the study from r²SCAN's energies, in HSE06's gap of 4.0 eV, has (+2/+1) at 1.40 eV; (+1/0) at 1.78 eV. That puts (+2/+1) 2.64 eV and (+1/0) 2.26 eV below HSE06's conduction-band bottom.", "At a charge of +2, its nearest Zn (at first 1.90 Å away) moves about 0.6 Å outwards, and its 3 nearest Ca (at first 2.28 Å away) move about 0.3 Å outwards. At a charge of +1, with one unpaired electron and 40% of the atoms' spin on one Zn, its nearest Zn (at first 1.90 Å away) moves about 0.05 Å inwards, and its 3 nearest Ca (at first 2.28 Å away) move about 0.15 Å outwards. At a charge of 0, its nearest Zn (at first 1.90 Å away) moves about 0.5 Å inwards, and its 3 nearest Ca (at first 2.28 Å away) move about 0.1 Å outwards.", "No run was made at a negative charge, since the search stops where PBEsol shows no level of the defect's own for more electrons, so such a state isn't ruled out."]}, "run_times": {"this_property": ["Our DFT code, r²SCAN DFPT permittivity and Born charges with their ground state (8 atoms, 72 k-points, further k-points of its own for the field's response): 20 s on 4 vCPUs (AMD EPYC).", "Our DFT code, RPA@r²SCAN dielectric matrix at one q-point with its ground state (8 atoms, 4 k-points, 1,239 empty bands, 150 eV screening cutoff): 6 s on 16 vCPUs (AMD EPYC).", "Our DFT code, DD-RSH-CAM single point (8 atoms, 50 k-points): 22 s on 16 vCPUs (AMD EPYC).", "Our DFT code, r²SCAN single point (8 atoms, 72 k-points): 8 s on 4 vCPUs (Intel Xeon Platinum 8223CL).", "Our DFT code, HSE06 single point (8 atoms, 50 k-points): 16 s on 16 vCPUs (Intel Xeon).", "Our DFT code, r²SCAN single point with band energies (8 atoms, 192 k-points, bands at 4 k-points): 11 s on 4 vCPUs (Intel Xeon).", "Our DFT code, r²SCAN DFPT Γ-point phonons, permittivity and Born charges with their ground state (8 atoms, 72 k-points, further k-points of its own for the field's response): 42 s on 4 vCPUs (AMD EPYC).", "pydefect, finite-size charge corrections, 8 runs: 2 s each on 4 vCPUs (Intel Xeon), summing to 16 s.", "Its runs, timed or not, include those on the perfect crystal, and the semilocal search for the defect's structures."]}}